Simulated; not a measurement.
{"material": "amorphous Sn₄₀Ga₃₆Al₂₄ oxide", "nominal_atomic_percent": {"Al": 8.89, "Ga": 13.33, "O": 62.96, "Sn": 14.81}, "how_its_cells_were_made": "The learned potential PET-MAD-S 1.6 cooled 6 melts of about 99 atoms (starting temperature 3500 to 3900 K) at 77 to 85 K/ps, with its pressure corrected to DFT's, to 45% of their starting temperature, and then to 300 K in a few ps. VASP, in r²SCAN+rVV10 without spin, then relaxed each glass's atoms and volume at 0 K. Springs kept the hot anions from pairing. So fast a quench leaves more disorder than a real glass has, and the composition may really crystallise or unmix.", "cell": "Number 5 of 6. One cell's values scatter about the glass's.", "atoms_in_the_cell": {"Al": 9, "Ga": 13, "O": 63, "Sn": 15}, "structure": {"method": "A learned potential's quench, last relaxed in r²SCAN+rVV10 by our DFT code.", "cubic_cell_side_angstrom": 10.445, "positions_angstrom": {"Al": [[3.64, 0.99, 7.05], [5.11, 5.16, 1.01], [1.74, 5.05, 5.07], [7.73, 4.0, 0.65], [9.19, 1.78, 8.88], [1.86, 7.22, 0.13], [7.15, 5.35, 3.47], [6.24, 9.43, 6.46], [10.39, 9.22, 4.05]], "Ga": [[7.23, 9.05, 9.42], [9.18, 6.34, 5.83], [2.17, 4.71, 2.31], [2.48, 0.27, 2.28], [1.95, 7.41, 3.12], [5.88, 3.25, 5.82], [9.9, 6.04, 2.16], [6.24, 2.59, 8.46], [1.42, 6.57, 7.5], [5.0, 6.26, 5.27], [3.6, 5.11, 8.41], [2.56, 2.84, 0.25], [4.15, 2.91, 3.23]], "O": [[4.84, 2.37, 7.25], [9.08, 4.31, 1.92], [5.69, 4.6, 4.53], [1.2, 3.4, 1.38], [6.54, 4.54, 1.92], [6.85, 3.97, 7.38], [5.33, 6.77, 1.68], [9.56, 2.62, 7.3], [10.36, 10.41, 5.58], [8.59, 7.93, 10.16], [3.29, 6.71, 4.6], [3.41, 8.3, 10.4], [2.94, 4.24, 3.96], [0.16, 5.07, 8.25], [2.12, 1.93, 6.69], [7.81, 5.28, 9.83], [8.24, 6.69, 2.67], [2.55, 6.45, 1.62], [0.68, 2.18, 9.29], [5.02, 5.25, 9.67], [6.63, 6.8, 4.48], [2.84, 0.07, 8.47], [7.65, 9.24, 7.54], [5.12, 8.22, 5.81], [1.01, 0.02, 3.33], [3.12, 0.12, 5.5], [6.18, 2.98, 10.31], [7.43, 2.29, 5.15], [2.86, 3.49, 9.03], [7.0, 10.01, 4.98], [3.26, 9.05, 2.65], [2.67, 1.8, 3.28], [5.23, 1.43, 2.12], [4.89, 5.77, 7.09], [9.1, 8.14, 5.21], [8.52, 4.94, 4.79], [5.04, 10.23, 7.43], [0.71, 3.59, 5.53], [0.94, 8.85, 0.01], [7.42, 1.25, 8.76], [10.09, 2.16, 3.81], [0.56, 6.21, 5.86], [5.5, 9.88, 10.29], [6.19, 9.43, 2.6], [5.91, 7.79, 8.8], [2.79, 8.03, 7.31], [8.83, 2.68, 10.44], [9.93, 0.08, 8.6], [2.7, 0.99, 0.57], [3.81, 3.92, 1.47], [1.4, 8.33, 4.65], [0.03, 0.62, 0.96], [8.9, 9.64, 3.01], [0.87, 5.62, 3.38], [0.19, 7.99, 2.48], [0.2, 6.3, 0.42], [2.44, 4.92, 6.85], [5.03, 2.03, 4.61], [7.82, 1.73, 2.21], [7.98, 10.16, 0.31], [0.02, 7.79, 8.0], [8.23, 6.45, 7.45], [2.36, 6.32, 9.14]], "Sn": [[3.18, 8.61, 5.45], [7.52, 8.36, 3.69], [6.61, 1.14, 0.59], [4.11, 8.89, 8.66], [9.2, 3.12, 5.37], [9.85, 2.39, 1.79], [1.41, 1.36, 4.84], [1.26, 0.26, 9.68], [9.59, 9.31, 7.04], [6.49, 5.81, 8.31], [9.44, 6.34, 9.23], [9.62, 9.2, 1.09], [4.8, 8.6, 1.4], [6.56, 1.05, 3.67], [1.13, 3.39, 7.69]]}}, "density": {"method": "The volume that VASP's r²SCAN+rVV10 gave after the learned potential's quench.", "known_error": "It was 4% from the measured density (root mean square) in 45 oxide glasses and dense films.", "g_per_cm3": 5.74}, "thermal_conductivity": {"method": "Calculated by the harmonic theory of Allen and Feldman, in r²SCAN+rVV10 without spin, by our plane-wave PAW DFT code. That relaxed the cell's atoms again at its volume, to 0.003 eV/Å, and found its force constants by perturbation theory, at 500 eV and Γ. They were interpolated to 4×4×4 wavevectors, with the long-ranged forces of the Born charges. A mode's diffusivity sums its couplings to the others by the heat flux, and we gave that sum's delta function a Gaussian's standard deviation of 1.3 meV, which is four spacings of the lower half of the modes. The modes have Bose–Einstein statistics, and the structure is frozen at every temperature. Anharmonicity, the long free paths of sound waves, any electrons' heat and a film's interfaces are left out.", "known_error": "It usually reads low, and it failed its check on films. For about 55 bulk oxide glasses at room temperature, it gave a median 0.8 of the measured value, and 0.65 to 1.1 for eight in ten. About a quarter of those were measured as diffusivities, which we multiplied by our own heat capacities. For 19 oxide and nitride films the median was 0.8 too, but that range was 0.5 to 1.6, and it predicted the changes between one laboratory's films no better than assuming none. In–Zn and In–Ga–Zn oxides read 0.45 to 0.75, and no oxide of Hf or Zr could be checked. Other temperatures are nearly unchecked, and the cold values can be much lower still, as Si₃N₄'s was at 100 K.", "at_300_k_w_per_m_k": 0.937, "along_x_y_and_z_at_300_k_w_per_m_k": [0.949, 0.927, 0.934], "by_temperature_w_per_m_k": {"100 K": 0.453, "150 K": 0.636, "200 K": 0.77, "250 K": 0.867, "300 K": 0.937, "400 K": 1.02, "500 K": 1.07, "600 K": 1.1}}, "dielectric_response": {"method": "Perturbation theory in r²SCAN+rVV10 by our DFT code, on a shifted 2×2×2 mesh, with the ions' part from the harmonic modes at Γ. One soft mode can dominate that part in a cell.", "known_error": "These weren't themselves checked against measurements. In 356 oxide cells both constants were a median 2% above those of a method in VASP, whose static constant erred by about 25% against measured oxides. That one was 1.6 to 1.8 times too high for five of nine films with much La or Zr, and only 0.4 to 0.6 of the four highest measured constants, those of Nb₂O₅, SrTa₂O₆, LaLuO₃ and a bismuth borate.", "electronic_dielectric_constant": 3.86, "static_dielectric_constant": 13.6, "mean_born_charges_e": {"Al": 3.05, "Ga": 3.04, "O": -2.03, "Sn": 4.06}}, "run_times": ["r²SCAN+rVV10 relaxation, perturbation theory with a field and Allen–Feldman sums in our DFT code (100 atoms): 460 s on 16 vCPUs (AMD EPYC)."]}